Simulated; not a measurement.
{"formula": "Pd5InAs", "space_group": "P4/mmm", "property": "orbital make-up of the electronic states", "method": {"name": "r²SCAN, with Löwdin's projections of the states", "program": "our DFT code", "known_error": "In our tests on 61 crystals, our DFT code and VASP agreed within 0.05 eV on a centre and 1 point on a share nine times in ten, but another choice of orbitals often changes a share by 10 to 60% of itself, and typically moves a centre by 0.1 eV, or by 0.3 for an early metal's d and 0.7 for a metal's p."}, "notes": ["Our DFT code projects the states on free atoms' orbitals, made orthogonal by Löwdin's method, and our own script averages over energy, so counts and shares are approximate.", "A shell's centre is the mean energy of the middle 80% of its filled states, over all its element's atoms, and its marks are the means around their 10% and 90% points. Its count includes its share of the bonds, so a formally empty shell has one too.", "Energies are from the Fermi level, and states are counted down to −12 eV, or −17 for In 5s, In 5p, As 4s and As 4p. A shell may have gaps between its marks, so its centre is a mean and needn't be a level. Weight in a distant band can pull a mark far out, and the centre too.", "Densities of states are of both spins, and are converged to about 5%, except beside narrow peaks and in dips. Those at the Fermi level are averaged over about 0.1 eV, so beside a steep edge they take in its tail.", "The rest of the states lies in shells that aren't named, such as most elements' outer s, or in no orbital, as between the atoms. Most metals' empty p shells aren't projected on, so their neighbours' counts and shares take in part of that weight.", "These states are calculated without spin–orbit coupling, which would split In 5p."], "values": {"filled_shells": {"Pd 4d": {"electrons_per_atom": 9.3, "centre_eV": -3.09, "lower_mark_eV": -5.1, "upper_mark_eV": -1.5}, "In 5s": {"electrons_per_atom": 1.2, "centre_eV": -6.16, "lower_mark_eV": -8.0, "upper_mark_eV": -1.0}, "In 5p": {"electrons_per_atom": 1.9, "centre_eV": -3.81, "lower_mark_eV": -6.0, "upper_mark_eV": -1.2}, "As 4s": {"electrons_per_atom": 1.6, "centre_eV": -12.47, "lower_mark_eV": -13.1, "upper_mark_eV": -5.9}, "As 4p": {"electrons_per_atom": 3.5, "centre_eV": -4.95, "lower_mark_eV": -6.5, "upper_mark_eV": -1.1}}, "states_at_the_fermi_level_per_eV_per_atom": 0.15, "mean_states_per_eV_per_atom_in_ranges_from_the_fermi_level": {"−1.5 to 0 eV": 0.62, "−0.3 to 0 eV": 0.13, "0 to 0.3 eV": 0.19, "0 to 1.5 eV": 0.36}, "shares_at_the_fermi_level_percent": {"Pd 4d": 51, "As 4p": 20, "In 5p": 13, "In 5s": 4, "As 4s": 3, "the rest": 9}, "states_at_the_fermi_level_per_eV_per_atom_of_its_element": {"Pd 4d": 0.11, "In 5s": 0.041, "In 5p": 0.14, "As 4s": 0.028, "As 4p": 0.21}}, "structure": {"cell": {"a": 4.009, "c": 7.036}, "sites": [["Pd", "1a", 0, 0, 0], ["Pd", "4i", 0, 0.5, 0.2881], ["In", "1c", 0.5, 0.5, 0], ["As", "1b", 0, 0, 0.5]], "relaxed_in": "r²SCAN", "starting_structure": "a calculated one from the Materials Project"}, "ground_state": {"method": "r²SCAN", "program": "our DFT code", "energy_above_hull_meV_per_atom": 0, "magnetic_order": "none"}, "notes_on_the_results": {"notes": ["Within 1.5 eV of the Fermi level the density of states, per eV and atom and averaged over about 0.1 eV, is highest (1.27) at −1.25 eV. Within 1.5 eV of the Fermi level it is lowest (0.13) at −0.15 eV."]}, "run_times": {"this_property": ["Our DFT code, r²SCAN single point with density of states (7 atoms, 405 k-points, 2,560-point k-mesh for the density of states): 20 s on 4 vCPUs (AMD EPYC)."]}}